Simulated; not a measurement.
{"material": "amorphous Ti₅₈Ta₄₂ oxide", "nominal_atomic_percent": {"O": 68.85, "Ta": 13.08, "Ti": 18.07}, "how_its_cells_were_made": "The learned potential PET-MAD-S 1.6 cooled 6 melts of about 100 atoms (starting temperature 3900 to 4100 K) at 86 to 91 K/ps, with its pressure corrected to DFT's, to 45% of their starting temperature, and then to 300 K in a few ps. VASP, in r²SCAN+rVV10 without spin, then relaxed each glass's atoms and volume at 0 K. Springs kept the hot anions from pairing. So fast a quench leaves more disorder than a real glass has, and the composition may really crystallise or unmix.", "cell": "Number 4 of 6. One cell's values scatter about the glass's.", "atoms_in_the_cell": {"O": 66, "Ta": 12, "Ti": 18}, "structure": {"method": "A learned potential's quench, last relaxed in r²SCAN+rVV10 by our DFT code.", "cubic_cell_side_angstrom": 10.537, "positions_angstrom": {"O": [[0.68, 3.63, 0.02], [4.89, 1.53, 2.22], [2.17, 2.05, 2.08], [2.84, 2.92, 9.15], [1.44, 0.82, 4.79], [7.74, 3.29, 9.64], [8.35, 9.79, 5.63], [4.09, 7.67, 6.9], [1.53, 7.58, 7.84], [5.34, 4.17, 7.6], [2.97, 5.33, 8.1], [6.32, 7.21, 3.87], [3.31, 8.9, 4.66], [0.3, 9.33, 2.83], [9.9, 2.91, 8.45], [0.65, 3.98, 6.46], [7.65, 2.19, 3.69], [0.45, 0.6, 10.1], [5.19, 9.36, 0.95], [3.8, 6.63, 3.32], [8.3, 0.73, 8.12], [9.52, 7.93, 8.56], [9.8, 1.87, 6.18], [6.98, 0.95, 0.39], [10.48, 7.72, 0.94], [0.63, 5.48, 8.98], [1.42, 8.65, 9.93], [3.85, 4.19, 2.72], [2.34, 3.43, 4.52], [8.68, 4.5, 4.9], [3.48, 2.22, 6.58], [10.34, 9.9, 7.46], [1.52, 1.36, 7.67], [4.0, 0.8, 4.28], [7.47, 2.84, 6.58], [3.51, 10.18, 7.23], [9.0, 6.03, 10.16], [1.28, 4.67, 2.3], [5.44, 1.65, 8.13], [2.44, 5.89, 5.52], [9.17, 5.69, 2.64], [5.76, 8.99, 5.31], [7.26, 8.52, 10.21], [5.23, 5.83, 5.85], [4.45, 1.48, 10.31], [5.48, 3.73, 0.1], [0.68, 8.82, 5.41], [6.83, 10.23, 3.04], [6.13, 0.89, 5.69], [5.23, 2.99, 4.62], [5.67, 6.55, 1.12], [9.04, 7.76, 4.54], [6.68, 4.34, 2.42], [7.83, 7.53, 6.94], [9.3, 10.16, 0.95], [2.38, 10.01, 1.59], [8.59, 5.06, 7.91], [1.09, 6.84, 3.48], [3.2, 10.23, 9.59], [8.14, 8.31, 2.34], [3.99, 7.61, 9.39], [10.13, 2.86, 3.35], [9.15, 3.5, 1.2], [6.15, 6.49, 8.92], [3.32, 5.21, 0.37], [10.29, 6.5, 6.38]], "Ta": [[3.55, 1.32, 8.53], [9.61, 8.38, 6.48], [8.41, 3.9, 3.02], [9.4, 4.17, 9.9], [9.9, 7.36, 2.82], [10.3, 0.98, 8.44], [7.54, 9.81, 1.11], [4.69, 7.35, 4.88], [9.15, 3.83, 6.55], [2.39, 5.4, 3.66], [4.7, 5.98, 7.72], [1.59, 2.3, 5.91]], "Ti": [[0.68, 9.63, 0.87], [7.98, 6.75, 8.55], [5.47, 2.8, 6.4], [6.08, 1.38, 3.74], [8.07, 0.96, 6.38], [0.59, 3.09, 1.88], [0.23, 7.22, 9.64], [7.39, 8.65, 4.11], [1.56, 9.59, 4.16], [2.9, 8.69, 8.43], [3.96, 0.17, 0.96], [3.49, 2.42, 3.22], [2.25, 4.5, 9.76], [6.27, 2.27, 9.85], [5.54, 7.77, 10.45], [4.41, 10.23, 5.6], [1.31, 5.9, 6.99], [5.12, 4.8, 1.44]]}}, "density": {"method": "The volume that VASP's r²SCAN+rVV10 gave after the learned potential's quench.", "known_error": "It was 4% from the measured density (root mean square) in 45 oxide glasses and dense films.", "g_per_cm3": 5.8}, "thermal_conductivity": {"method": "Calculated by the harmonic theory of Allen and Feldman, in r²SCAN+rVV10 without spin, by our plane-wave PAW DFT code. That relaxed the cell's atoms again at its volume, to 0.003 eV/Å, and found its force constants by perturbation theory, at 500 eV and Γ. They were interpolated to 4×4×4 wavevectors, with the long-ranged forces of the Born charges. A mode's diffusivity sums its couplings to the others by the heat flux, and we gave that sum's delta function a Gaussian's standard deviation of 1.2 meV, which is four spacings of the lower half of the modes. The modes have Bose–Einstein statistics, and the structure is frozen at every temperature. Anharmonicity, the long free paths of sound waves, any electrons' heat and a film's interfaces are left out.", "known_error": "It usually reads low, and it failed its check on films. For about 55 bulk oxide glasses at room temperature, it gave a median 0.8 of the measured value, and 0.65 to 1.1 for eight in ten. About a quarter of those were measured as diffusivities, which we multiplied by our own heat capacities. For 19 oxide and nitride films the median was 0.8 too, but that range was 0.5 to 1.6, and it predicted the changes between one laboratory's films no better than assuming none. In–Zn and In–Ga–Zn oxides read 0.45 to 0.75, and no oxide of Hf or Zr could be checked. Other temperatures are nearly unchecked, and the cold values can be much lower still, as Si₃N₄'s was at 100 K.", "at_300_k_w_per_m_k": 0.911, "along_x_y_and_z_at_300_k_w_per_m_k": [0.975, 0.925, 0.835], "by_temperature_w_per_m_k": {"100 K": 0.419, "150 K": 0.604, "200 K": 0.74, "250 K": 0.839, "300 K": 0.911, "400 K": 1.0, "500 K": 1.06, "600 K": 1.09}}, "dielectric_response": {"method": "Perturbation theory in r²SCAN+rVV10 by our DFT code, on a shifted 2×2×2 mesh, with the ions' part from the harmonic modes at Γ. One soft mode can dominate that part in a cell.", "known_error": "These weren't themselves checked against measurements. In 356 oxide cells both constants were a median 2% above those of a method in VASP, whose static constant erred by about 25% against measured oxides. That one was 1.6 to 1.8 times too high for five of nine films with much La or Zr, and only 0.4 to 0.6 of the four highest measured constants, those of Nb₂O₅, SrTa₂O₆, LaLuO₃ and a bismuth borate.", "electronic_dielectric_constant": 5.08, "static_dielectric_constant": 25.2, "mean_born_charges_e": {"O": -2.59, "Ta": 6.5, "Ti": 5.16}}, "run_times": ["r²SCAN+rVV10 relaxation, perturbation theory with a field and Allen–Feldman sums in our DFT code (96 atoms): 514 s on 16 vCPUs (AMD EPYC)."]}